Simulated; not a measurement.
{"subject": "A step of wet etching: the Si–O bond of SiF₂–O in the ring SiF₂O(SiH₂O)₂, attacked in water by HF₂⁻, with 3 further water molecules", "context": "The cluster is a free molecule that stands for one site of strained SiO₂, with no lattice to hold it. The etchant is met in buffered and dilute HF. Clusters and etchants are crossed systematically, so this needn't be a workable etch, and one step's rate isn't a film's etch rate.", "cluster_smiles": "F[Si:1]1(F)O[SiH2]O[SiH2][O:2]1", "etchant_smiles": "[F-:3].F", "numbered_atoms": "1 is the centre, 2 leaves it, and 3 or an atom like it attacks. Protons on N, O, S and halogens are free to move, so the names are of the starting forms.", "total_charge": -1, "method": {"search": "A learned potential (OrbMol-v2), with a correction for the solvent that we fitted to DFT, searched at random for the complexes, intermediates and saddles, with protons passing directly or by way of the other molecules. It kept only paths on which the named etchant breaks the named bond, though a water may bind the centre too, and which leave the cluster's other bonds whole. So an attack by another of the molecules, on another bond or on a capping group may be faster. Most of that search ran on a quicker network that we taught to copy the potential, which then refined the lowest. All structures are closed shells, so no path by way of radicals, or of the solid's own electrons and holes, was searched.", "structures_and_vibrations": "B3LYP-D4 in PySCF, in a C-PCM continuum of water with SMD's radii (but at least 2 Å for metals), then converged the lowest candidates, followed each saddle downhill to both its ends by relaxations in short steps, and gave the vibrations, by differences of its forces. Its basis is def2-SVP on H to F, and def2-TZVP on heavier atoms without the main groups' f functions, with diffuse functions on N, chalcogens and halogens. Every structure, vibration and energy here is from DFT or beyond. ", "energies": "Final energies are single points by PySCF, in the def2-TZVPD basis with density fitting, in SMD's continuum of water at 25 °C, with SMD18's radii for Br and I and at least 2 Å for each metal. Elements past Kr have def2's scalar-relativistic core potentials, and there is no other relativity, no spin–orbit coupling and no counterpoise correction. The second continuum is C-PCM, with 1.2 times the van der Waals radii (1.32 Å for H, and at least 2.4 Å for metals) and no surface tensions. The values in a vacuum are on the same structures. There most ions with two or more negative charges don't bind their last electrons, which only the basis holds in. CCSD(T) is a composite estimate of its basis limit in a vacuum, with ωB97M-V's solvation energy added: Hartree–Fock in quadruple zeta, MP2's correlation extrapolated from triple and quadruple zeta (both by PySCF), and Psi4's DLPNO-CCSD(T) less its local MP2 in triple zeta, with its normal cut-offs, but for a tight one on pairs and looser ones on triples. The bases are jun-cc-pV(n+d)Z for H, B to F and Al to Cl, cc-pwCVnZ for the d block, and aug-cc-pwCVnZ less its highest diffuse shell for the heavier p block, with core potentials from Cu on. The d block's outer cores and the heavier p block's d shells are correlated, and other cores are frozen. On 14 small reactions of ours, the local approximation was 0.014 eV (0.6% of their mean size) from canonical CCSD(T) on average, and at most 0.04 eV (3%), and bound every complex a little too weakly.", "charges_and_bond_orders": "Charges, Wiberg's bond orders (both in intrinsic atomic orbitals) and frontier levels are ωB97M-V's in SMD. Atoms are numbered by their lines in that point's own structure, and angles are in degrees.", "free_energies": "A free energy adds to each method's energy the zero-point and thermal terms of a rigid rotor and harmonic oscillator, with Grimme's free-rotor entropy for soft modes, at 1 mol/L. Each state is the lowest arrangement that was found for it, with no symmetry number or entropy of conformers, so values are for one bond. Changes of conformer and of hydrogen bonds, the moves of protons away from an intermediate's centre or within the reactants' and products' complexes, and a metal's uptake of water are all taken to be fast.", "barriers_and_rates": "The barrier is the largest rise in free energy along the path, from the separate reactants, their complex, or any intermediate that is reached before that rise's top. B3LYP-D4, with estimated thermal terms, judges which minima off the path are so reached. But where such a minimum seemed deep enough to raise the barrier, and its way in lay within about 30 kJ/mol of that top, ωB97M-V at 25 °C settles it for all methods. Every method's barrier is along the path that is lowest by ωB97M-V, which needn't be its own lowest. Rates are Eyring's, with no tunnelling or recrossing. The continuum is that of pure water at 25 °C at every temperature, which is a rough stand-in for a hot or concentrated bath, and its own entropy is counted in the energy. Bringing molecules together costs a gas's entropy here, so a barrier from the separate reactants probably grows too fast with temperature, by roughly 15 kJ/mol in 100 K, and these rates give no reliable activation energy."}, "known_errors": "These calculations missed their check against measurements, in every method. On 31 measured rates of molecules in water, ωB97M-V's barriers are 13 kJ/mol (17%) off on average, which is over a hundredfold in rate. It orders 49 of 53 clearly different pairs of molecules' rates rightly, but its differences are about as far off as the measured ones are large. Against 19 etch rates of Si, Ge and their compounds, each taken as one site's barrier, it's 27 kJ/mol (30%) off, and orders only 16 of 21 clear pairs rightly, so it doesn't predict selectivities. Its 22 activation energies are 30 kJ/mol (51%) too low on average. No molecule tested an oxidation, fluoride's attack on Si, or any bond of Si or Ge but Si–O, and nothing tested HfO₂, ZrO₂, a low-k film or any III–V compound but AlN. For Si–O bonds, ωB97M-V's barriers are 13 kJ/mol (19%) too high on average for four methylsiloxanes with H₃O⁺ and OH⁻, but 30 (30%) too low against six etch rates of silica. In our own tests, three new searches in place of the one, with an earlier and less thorough way of following them up, moved 102 barriers by 4 kJ/mol (6%) on average, 13 of them by over 10, and by at most 26. Converging and vibrating the structures again in a triple-zeta basis on every atom moved 21 smaller cases' barriers by 1.2 kJ/mol (1.4%) on average, and by at most 4. The forces leave out the grid's response. Adding it, on a finer grid, moved 34 structures' free energies by 0.3 kJ/mol on average (0.4% of a typical barrier), and by at most 3.", "separate_reactants": {"about": "The zero of every level is the cluster alone at 1 mol/L, and the etchant together with its waters at 1 mol/L, each in the continuum. The etchant's waters are arranged as in a further search, for forms with fewer hydrogen bonds, whose softer vibrations lower the free energy. ", "cluster": {"centre": "Si2", "centre's_charge": 2.08, "centre's_neighbours": [{"atoms": "Si2–O8", "group": "O(Si), which leaves", "length_ang": 1.611, "bond_order": 0.76, "charge": -1.02, "hydrogen_bonds_accepted": 0}, {"atoms": "Si2–F1", "group": "F", "length_ang": 1.589, "bond_order": 0.66, "charge": -0.57, "hydrogen_bonds_accepted": 0, "angle_from_the_leaving_atom": 111}, {"atoms": "Si2–F3", "group": "F", "length_ang": 1.589, "bond_order": 0.66, "charge": -0.57, "hydrogen_bonds_accepted": 0, "angle_from_the_leaving_atom": 111}, {"atoms": "Si2–O4", "group": "O(Si)", "length_ang": 1.611, "bond_order": 0.76, "charge": -1.02, "hydrogen_bonds_accepted": 0, "angle_from_the_leaving_atom": 110}], "highest_filled_eV": -11.112, "lowest_empty_eV": 0.717}, "etchant_with_its_waters": {"molecules": "HF₂⁻ + 3 H₂O", "highest_filled_eV": -11.33, "imaginary_modes_counted_as_real_per_cm": ["52i"]}}, "mechanism": "associative: the centre takes a new group, and the bond breaks afterwards", "lowest_path_found": [{"point": "the reactants' complex", "molecules": "Si₃H₄O₃F₂ + HF₂⁻ + 3 H₂O", "free_energy_at_25_C_kJ_per_mol": {"ωB97M-V": 26.0, "PBE0-D3(BJ)": 31.5, "r²SCAN-D4": 22.0, "LC-ωPBE-D3(BJ)": 31.7, "ωB97M-V in C-PCM": 27.7}, "energy_without_thermal_terms_by_ωB97M-V_kJ_per_mol": -46.1, "centre": "Si2", "centre's_charge": 2.06, "centre's_neighbours": [{"atoms": "Si2–O8", "group": "O(Si), which leaves", "length_ang": 1.611, "bond_order": 0.75, "charge": -1.02, "hydrogen_bonds_accepted": 0}, {"atoms": "Si2–F1", "group": "F", "length_ang": 1.597, "bond_order": 0.64, "charge": -0.57, "hydrogen_bonds_accepted": 0, "angle_from_the_leaving_atom": 109}, {"atoms": "Si2–F3", "group": "F", "length_ang": 1.589, "bond_order": 0.66, "charge": -0.56, "hydrogen_bonds_accepted": 0, "angle_from_the_leaving_atom": 113}, {"atoms": "Si2–O4", "group": "O(Si)", "length_ang": 1.611, "bond_order": 0.76, "charge": -1.02, "hydrogen_bonds_accepted": 0, "angle_from_the_leaving_atom": 111}]}, {"point": "saddle 1", "what": "Between the two ends of its descents, Si2–F9 forms.", "unstable_mode_per_cm": "121i", "that_mode_mostly_changes": ["Si2–F9"], "free_energy_at_25_C_kJ_per_mol": {"ωB97M-V": 27.9, "PBE0-D3(BJ)": 37.1, "r²SCAN-D4": 23.3, "LC-ωPBE-D3(BJ)": 35.6, "ωB97M-V in C-PCM": 33.4}, "energy_without_thermal_terms_by_ωB97M-V_kJ_per_mol": -41.7, "centre": "Si2", "centre's_charge": 2.02, "centre's_neighbours": [{"atoms": "Si2–O8", "group": "O(Si), which leaves", "length_ang": 1.626, "bond_order": 0.73, "charge": -1.02, "hydrogen_bonds_accepted": 0}, {"atoms": "Si2–F1", "group": "F", "length_ang": 1.599, "bond_order": 0.65, "charge": -0.57, "hydrogen_bonds_accepted": 0, "angle_from_the_leaving_atom": 119}, {"atoms": "Si2–F3", "group": "F", "length_ang": 1.624, "bond_order": 0.6, "charge": -0.6, "hydrogen_bonds_accepted": 0, "angle_from_the_leaving_atom": 102}, {"atoms": "Si2–O4", "group": "O(Si)", "length_ang": 1.626, "bond_order": 0.73, "charge": -1.02, "hydrogen_bonds_accepted": 0, "angle_from_the_leaving_atom": 113}, {"atoms": "Si2–F9", "group": "F", "length_ang": 2.271, "bond_order": 0.17, "charge": -0.62, "hydrogen_bonds_accepted": 3, "angle_from_the_leaving_atom": 81}], "other_imaginary_modes_counted_as_real_per_cm": ["36i"]}, {"point": "intermediate 1", "what": "an adduct", "molecules": "Si₃H₄O₃F₃⁻ + HF + 3 H₂O", "free_energy_at_25_C_kJ_per_mol": {"ωB97M-V": 14.0, "PBE0-D3(BJ)": 17.9, "r²SCAN-D4": 8.4, "LC-ωPBE-D3(BJ)": 20.3, "ωB97M-V in C-PCM": 15.4}, "energy_without_thermal_terms_by_ωB97M-V_kJ_per_mol": -63.0, "centre": "Si2", "centre's_charge": 1.99, "centre's_neighbours": [{"atoms": "Si2–O8", "group": "O(Si), which leaves", "length_ang": 1.679, "bond_order": 0.64, "charge": -1.01, "hydrogen_bonds_accepted": 1}, {"atoms": "Si2–F1", "group": "F", "length_ang": 1.702, "bond_order": 0.51, "charge": -0.61, "hydrogen_bonds_accepted": 1, "angle_from_the_leaving_atom": 92}, {"atoms": "Si2–F3", "group": "F", "length_ang": 1.633, "bond_order": 0.62, "charge": -0.58, "hydrogen_bonds_accepted": 0, "angle_from_the_leaving_atom": 123}, {"atoms": "Si2–O4", "group": "O(Si)", "length_ang": 1.662, "bond_order": 0.68, "charge": -1.03, "hydrogen_bonds_accepted": 0, "angle_from_the_leaving_atom": 112}, {"atoms": "Si2–F9", "group": "F", "length_ang": 1.733, "bond_order": 0.47, "charge": -0.61, "hydrogen_bonds_accepted": 1, "angle_from_the_leaving_atom": 90}]}, {"point": "saddle 2", "what": "Between the two ends of its descents, Si2–O13 forms and H22 moves from F10 to O11.", "unstable_mode_per_cm": "67i", "that_mode_mostly_changes": ["Si2–O13"], "free_energy_at_25_C_kJ_per_mol": {"ωB97M-V": 25.4, "PBE0-D3(BJ)": 31.7, "r²SCAN-D4": 19.0, "LC-ωPBE-D3(BJ)": 32.7, "ωB97M-V in C-PCM": 25.4}, "energy_without_thermal_terms_by_ωB97M-V_kJ_per_mol": -50.0, "centre": "Si2", "centre's_charge": 1.98, "centre's_neighbours": [{"atoms": "Si2–O8", "group": "O(Si), which leaves", "length_ang": 1.717, "bond_order": 0.6, "charge": -1.0, "hydrogen_bonds_accepted": 1}, {"atoms": "Si2–F1", "group": "F", "length_ang": 1.689, "bond_order": 0.52, "charge": -0.6, "hydrogen_bonds_accepted": 1, "angle_from_the_leaving_atom": 88}, {"atoms": "Si2–F3", "group": "F", "length_ang": 1.651, "bond_order": 0.59, "charge": -0.6, "hydrogen_bonds_accepted": 0, "angle_from_the_leaving_atom": 148}, {"atoms": "Si2–O4", "group": "O(Si)", "length_ang": 1.664, "bond_order": 0.66, "charge": -1.03, "hydrogen_bonds_accepted": 0, "angle_from_the_leaving_atom": 105}, {"atoms": "Si2–F9", "group": "F", "length_ang": 1.697, "bond_order": 0.51, "charge": -0.63, "hydrogen_bonds_accepted": 0, "angle_from_the_leaving_atom": 88}, {"atoms": "Si2–O13", "group": "OH₂", "length_ang": 3.116, "bond_order": 0.05, "charge": -0.81, "hydrogen_bonds_accepted": 0, "angle_from_the_leaving_atom": 75}], "other_changing_bonds": [{"atoms": "F10–H22", "length_ang": 1.047, "bond_order": 0.51}, {"atoms": "O11–H22", "length_ang": 1.341, "bond_order": 0.31}]}, {"point": "intermediate 2", "what": "an adduct", "molecules": "Si₃H₆O₄F₃⁻ + HF + 2 H₂O", "free_energy_at_25_C_kJ_per_mol": {"ωB97M-V": 8.1, "PBE0-D3(BJ)": 17.4, "r²SCAN-D4": 1.1, "LC-ωPBE-D3(BJ)": 14.0, "ωB97M-V in C-PCM": 9.6}, "energy_without_thermal_terms_by_ωB97M-V_kJ_per_mol": -77.3, "centre": "Si2", "centre's_charge": 1.93, "centre's_neighbours": [{"atoms": "Si2–O8", "group": "O(Si), which leaves", "length_ang": 1.767, "bond_order": 0.52, "charge": -1.01, "hydrogen_bonds_accepted": 1}, {"atoms": "Si2–F1", "group": "F", "length_ang": 1.689, "bond_order": 0.51, "charge": -0.65, "hydrogen_bonds_accepted": 0, "angle_from_the_leaving_atom": 90}, {"atoms": "Si2–F3", "group": "F", "length_ang": 1.695, "bond_order": 0.52, "charge": -0.64, "hydrogen_bonds_accepted": 0, "angle_from_the_leaving_atom": 170}, {"atoms": "Si2–O4", "group": "O(Si)", "length_ang": 1.728, "bond_order": 0.59, "charge": -1.03, "hydrogen_bonds_accepted": 0, "angle_from_the_leaving_atom": 96}, {"atoms": "Si2–F9", "group": "F", "length_ang": 1.716, "bond_order": 0.48, "charge": -0.64, "hydrogen_bonds_accepted": 0, "angle_from_the_leaving_atom": 89}, {"atoms": "Si2–O13", "group": "OH₂", "length_ang": 1.951, "bond_order": 0.37, "charge": -0.69, "hydrogen_bonds_accepted": 0, "angle_from_the_leaving_atom": 85}]}, {"point": "saddle 3", "what": "Between the two ends of its descents, H18 moves from O11 to O8 and H19 moves from F10 to O11.", "unstable_mode_per_cm": "540i", "that_mode_mostly_changes": ["O11–H18", "O8–H18"], "free_energy_at_25_C_kJ_per_mol": {"ωB97M-V": 21.4, "PBE0-D3(BJ)": 26.5, "r²SCAN-D4": 6.8, "LC-ωPBE-D3(BJ)": 23.1, "ωB97M-V in C-PCM": 23.1}, "energy_without_thermal_terms_by_ωB97M-V_kJ_per_mol": -56.4, "centre": "Si2", "centre's_charge": 1.94, "centre's_neighbours": [{"atoms": "Si2–O8", "group": "OH(Si), which leaves", "length_ang": 1.893, "bond_order": 0.41, "charge": -0.91, "hydrogen_bonds_accepted": 0}, {"atoms": "Si2–F1", "group": "F", "length_ang": 1.699, "bond_order": 0.49, "charge": -0.63, "hydrogen_bonds_accepted": 0, "angle_from_the_leaving_atom": 87}, {"atoms": "Si2–F3", "group": "F", "length_ang": 1.681, "bond_order": 0.53, "charge": -0.64, "hydrogen_bonds_accepted": 0, "angle_from_the_leaving_atom": 175}, {"atoms": "Si2–O4", "group": "O(Si)", "length_ang": 1.726, "bond_order": 0.59, "charge": -1.03, "hydrogen_bonds_accepted": 0, "angle_from_the_leaving_atom": 91}, {"atoms": "Si2–F9", "group": "F", "length_ang": 1.675, "bond_order": 0.52, "charge": -0.64, "hydrogen_bonds_accepted": 0, "angle_from_the_leaving_atom": 88}, {"atoms": "Si2–O13", "group": "OH₂", "length_ang": 1.864, "bond_order": 0.44, "charge": -0.72, "hydrogen_bonds_accepted": 0, "angle_from_the_leaving_atom": 86}], "other_changing_bonds": [{"atoms": "O8–H18", "length_ang": 1.172, "bond_order": 0.44}, {"atoms": "F10–H19", "length_ang": 1.415, "bond_order": 0.21}, {"atoms": "O11–H18", "length_ang": 1.247, "bond_order": 0.38}, {"atoms": "O11–H19", "length_ang": 1.041, "bond_order": 0.63}]}, {"point": "intermediate 3", "what": "an adduct", "molecules": "Si₃H₆O₄F₃⁻ + HF + 2 H₂O", "free_energy_at_25_C_kJ_per_mol": {"ωB97M-V": 16.6, "PBE0-D3(BJ)": 23.7, "r²SCAN-D4": 6.5, "LC-ωPBE-D3(BJ)": 21.1, "ωB97M-V in C-PCM": 13.5}, "energy_without_thermal_terms_by_ωB97M-V_kJ_per_mol": -57.6, "centre": "Si2", "centre's_charge": 1.94, "centre's_neighbours": [{"atoms": "Si2–O8", "group": "OH(Si), which leaves", "length_ang": 1.986, "bond_order": 0.33, "charge": -0.85, "hydrogen_bonds_accepted": 0}, {"atoms": "Si2–F1", "group": "F", "length_ang": 1.7, "bond_order": 0.49, "charge": -0.63, "hydrogen_bonds_accepted": 0, "angle_from_the_leaving_atom": 85}, {"atoms": "Si2–F3", "group": "F", "length_ang": 1.677, "bond_order": 0.54, "charge": -0.64, "hydrogen_bonds_accepted": 0, "angle_from_the_leaving_atom": 177}, {"atoms": "Si2–O4", "group": "O(Si)", "length_ang": 1.725, "bond_order": 0.59, "charge": -1.03, "hydrogen_bonds_accepted": 0, "angle_from_the_leaving_atom": 89}, {"atoms": "Si2–F9", "group": "F", "length_ang": 1.671, "bond_order": 0.52, "charge": -0.64, "hydrogen_bonds_accepted": 0, "angle_from_the_leaving_atom": 86}, {"atoms": "Si2–O13", "group": "OH₂", "length_ang": 1.798, "bond_order": 0.5, "charge": -0.77, "hydrogen_bonds_accepted": 0, "angle_from_the_leaving_atom": 85}]}, {"point": "saddle 4", "what": "Between the two ends of its descents, Si2–O8 breaks and H23 moves from O13 to F10.", "unstable_mode_per_cm": "68i", "that_mode_mostly_changes": ["Si2–O8"], "free_energy_at_25_C_kJ_per_mol": {"ωB97M-V": 19.3, "PBE0-D3(BJ)": 28.0, "r²SCAN-D4": 11.9, "LC-ωPBE-D3(BJ)": 27.9, "ωB97M-V in C-PCM": 15.4}, "energy_without_thermal_terms_by_ωB97M-V_kJ_per_mol": -57.3, "centre": "Si2", "centre's_charge": 1.97, "centre's_neighbours": [{"atoms": "Si2–O8", "group": "OH(Si), which leaves", "length_ang": 2.414, "bond_order": 0.16, "charge": -0.89, "hydrogen_bonds_accepted": 0}, {"atoms": "Si2–F1", "group": "F", "length_ang": 1.692, "bond_order": 0.51, "charge": -0.62, "hydrogen_bonds_accepted": 0, "angle_from_the_leaving_atom": 80}, {"atoms": "Si2–F3", "group": "F", "length_ang": 1.649, "bond_order": 0.56, "charge": -0.62, "hydrogen_bonds_accepted": 0, "angle_from_the_leaving_atom": 177}, {"atoms": "Si2–O4", "group": "O(Si)", "length_ang": 1.703, "bond_order": 0.63, "charge": -1.02, "hydrogen_bonds_accepted": 0, "angle_from_the_leaving_atom": 83}, {"atoms": "Si2–F9", "group": "F", "length_ang": 1.665, "bond_order": 0.54, "charge": -0.63, "hydrogen_bonds_accepted": 0, "angle_from_the_leaving_atom": 84}, {"atoms": "Si2–O13", "group": "OH", "length_ang": 1.749, "bond_order": 0.56, "charge": -0.8, "hydrogen_bonds_accepted": 1, "angle_from_the_leaving_atom": 82}], "other_changing_bonds": [{"atoms": "F10–H23", "length_ang": 1.059, "bond_order": 0.49}, {"atoms": "O13–H23", "length_ang": 1.309, "bond_order": 0.33}]}, {"point": "the products' complex", "molecules": "Si₃H₅O₃F₄⁻ + 3 H₂O", "free_energy_at_25_C_kJ_per_mol": {"ωB97M-V": -26.9, "PBE0-D3(BJ)": -22.1, "r²SCAN-D4": -34.5, "LC-ωPBE-D3(BJ)": -15.9, "ωB97M-V in C-PCM": -27.4}, "energy_without_thermal_terms_by_ωB97M-V_kJ_per_mol": -107.5, "centre": "Si2", "centre's_charge": 2.04, "centre's_neighbours": [{"atoms": "Si2–O8", "group": "OH(Si), which leaves", "length_ang": 4.524, "bond_order": 0, "charge": -0.91, "hydrogen_bonds_accepted": 1}, {"atoms": "Si2–F1", "group": "F", "length_ang": 1.633, "bond_order": 0.6, "charge": -0.6, "hydrogen_bonds_accepted": 0}, {"atoms": "Si2–F3", "group": "F", "length_ang": 1.703, "bond_order": 0.5, "charge": -0.62, "hydrogen_bonds_accepted": 1}, {"atoms": "Si2–O4", "group": "O(Si)", "length_ang": 1.649, "bond_order": 0.69, "charge": -1.03, "hydrogen_bonds_accepted": 0}, {"atoms": "Si2–F9", "group": "F", "length_ang": 1.645, "bond_order": 0.58, "charge": -0.59, "hydrogen_bonds_accepted": 1}, {"atoms": "Si2–F10", "group": "F", "length_ang": 1.692, "bond_order": 0.52, "charge": -0.64, "hydrogen_bonds_accepted": 0}]}], "barrier": {"at_25_C_kJ_per_mol": {"ωB97M-V": 27.9, "PBE0-D3(BJ)": 37.1, "r²SCAN-D4": 23.3, "LC-ωPBE-D3(BJ)": 35.6, "ωB97M-V in C-PCM": 33.4}, "range_over_the_methods_kJ_per_mol": 13.8, "that_range_as_percent_of_ωB97M-V's_barrier": 50, "by_ωB97M-V_it_runs": "from the separate reactants to saddle 1", "its_parts_by_ωB97M-V_kJ_per_mol": {"energy_in_a_vacuum": -76.6, "the_continuum": 34.9, "zero_point_energy": 10.0, "thermal_enthalpy": -2.9, "minus_T_times_entropy": 62.5}, "the_same_rise_by_the_structures'_B3LYP-D4_kJ_per_mol": 38.5}, "rates": [{"celsius": 25, "barrier_by_ωB97M-V_kJ_per_mol": 27.9, "log10_of_the_rate_per_second_with_1_mol_per_L_of_etchant": {"ωB97M-V": 7.9, "PBE0-D3(BJ)": 6.3, "r²SCAN-D4": 8.7, "LC-ωPBE-D3(BJ)": 6.6, "ωB97M-V in C-PCM": 6.9}, "log10_of_the_dilute_rate_constant_from_the_separate_reactants_by_ωB97M-V_L_per_mol_s": 7.9}, {"celsius": 80, "barrier_by_ωB97M-V_kJ_per_mol": 39.2, "log10_of_the_rate_per_second_with_1_mol_per_L_of_etchant": {"ωB97M-V": 7.1, "PBE0-D3(BJ)": 5.7, "r²SCAN-D4": 7.7, "LC-ωPBE-D3(BJ)": 5.9, "ωB97M-V in C-PCM": 6.3}}], "another_path": {"mechanism": "associative: the centre takes a new group, and the bond breaks afterwards", "points": ["the reactants' complex", "saddle 1", "intermediate 1", "saddle 2", "intermediate 2", {"point": "saddle 5", "what": "Between the two ends of its descents, H19 moves from O11 to O8 and H24 moves from O13 to F10.", "unstable_mode_per_cm": "506i", "that_mode_mostly_changes": ["O11–H19", "O8–H19"], "free_energy_at_25_C_kJ_per_mol": {"ωB97M-V": 22.7, "PBE0-D3(BJ)": 26.4, "r²SCAN-D4": 6.4, "LC-ωPBE-D3(BJ)": 25.2, "ωB97M-V in C-PCM": 22.3}, "energy_without_thermal_terms_by_ωB97M-V_kJ_per_mol": -55.9, "centre": "Si2", "centre's_charge": 1.94, "centre's_neighbours": [{"atoms": "Si2–O8", "group": "OH(Si), which leaves", "length_ang": 1.9, "bond_order": 0.4, "charge": -0.9, "hydrogen_bonds_accepted": 0}, {"atoms": "Si2–F1", "group": "F", "length_ang": 1.682, "bond_order": 0.53, "charge": -0.64, "hydrogen_bonds_accepted": 0, "angle_from_the_leaving_atom": 177}, {"atoms": "Si2–F3", "group": "F", "length_ang": 1.694, "bond_order": 0.51, "charge": -0.62, "hydrogen_bonds_accepted": 0, "angle_from_the_leaving_atom": 87}, {"atoms": "Si2–O4", "group": "O(Si)", "length_ang": 1.728, "bond_order": 0.58, "charge": -1.04, "hydrogen_bonds_accepted": 0, "angle_from_the_leaving_atom": 90}, {"atoms": "Si2–F9", "group": "F", "length_ang": 1.703, "bond_order": 0.5, "charge": -0.61, "hydrogen_bonds_accepted": 1, "angle_from_the_leaving_atom": 87}, {"atoms": "Si2–O13", "group": "OH₂", "length_ang": 1.822, "bond_order": 0.46, "charge": -0.74, "hydrogen_bonds_accepted": 0, "angle_from_the_leaving_atom": 89}], "other_changing_bonds": [{"atoms": "O8–H19", "length_ang": 1.168, "bond_order": 0.45}, {"atoms": "F10–H24", "length_ang": 1.254, "bond_order": 0.31}, {"atoms": "O11–H19", "length_ang": 1.256, "bond_order": 0.38}, {"atoms": "O13–H24", "length_ang": 1.112, "bond_order": 0.52}]}, {"point": "intermediate 4", "what": "an adduct", "molecules": "Si₃H₆O₄F₃⁻ + HF + 2 H₂O", "free_energy_at_25_C_kJ_per_mol": {"ωB97M-V": 17.7, "PBE0-D3(BJ)": 26.1, "r²SCAN-D4": 8.5, "LC-ωPBE-D3(BJ)": 24.7, "ωB97M-V in C-PCM": 15.5}, "energy_without_thermal_terms_by_ωB97M-V_kJ_per_mol": -64.0, "centre": "Si2", "centre's_charge": 1.94, "centre's_neighbours": [{"atoms": "Si2–O8", "group": "OH(Si), which leaves", "length_ang": 2.017, "bond_order": 0.32, "charge": -0.85, "hydrogen_bonds_accepted": 0}, {"atoms": "Si2–F1", "group": "F", "length_ang": 1.674, "bond_order": 0.54, "charge": -0.64, "hydrogen_bonds_accepted": 0, "angle_from_the_leaving_atom": 176}, {"atoms": "Si2–F3", "group": "F", "length_ang": 1.698, "bond_order": 0.51, "charge": -0.62, "hydrogen_bonds_accepted": 0, "angle_from_the_leaving_atom": 84}, {"atoms": "Si2–O4", "group": "O(Si)", "length_ang": 1.726, "bond_order": 0.58, "charge": -1.04, "hydrogen_bonds_accepted": 0, "angle_from_the_leaving_atom": 88}, {"atoms": "Si2–F9", "group": "F", "length_ang": 1.702, "bond_order": 0.5, "charge": -0.61, "hydrogen_bonds_accepted": 1, "angle_from_the_leaving_atom": 85}, {"atoms": "Si2–O13", "group": "OH", "length_ang": 1.762, "bond_order": 0.53, "charge": -0.81, "hydrogen_bonds_accepted": 1, "angle_from_the_leaving_atom": 88}]}, {"point": "saddle 6", "what": "Between the two ends of its descents, Si2–O8 breaks.", "unstable_mode_per_cm": "71i", "that_mode_mostly_changes": ["Si2–O8"], "free_energy_at_25_C_kJ_per_mol": {"ωB97M-V": 19.6, "PBE0-D3(BJ)": 28.9, "r²SCAN-D4": 11.7, "LC-ωPBE-D3(BJ)": 29.7, "ωB97M-V in C-PCM": 17.0}, "energy_without_thermal_terms_by_ωB97M-V_kJ_per_mol": -60.6, "centre": "Si2", "centre's_charge": 1.97, "centre's_neighbours": [{"atoms": "Si2–O8", "group": "OH(Si), which leaves", "length_ang": 2.394, "bond_order": 0.16, "charge": -0.88, "hydrogen_bonds_accepted": 0}, {"atoms": "Si2–F1", "group": "F", "length_ang": 1.685, "bond_order": 0.51, "charge": -0.6, "hydrogen_bonds_accepted": 1, "angle_from_the_leaving_atom": 86}, {"atoms": "Si2–F3", "group": "F", "length_ang": 1.688, "bond_order": 0.52, "charge": -0.62, "hydrogen_bonds_accepted": 0, "angle_from_the_leaving_atom": 80}, {"atoms": "Si2–O4", "group": "O(Si)", "length_ang": 1.697, "bond_order": 0.63, "charge": -1.02, "hydrogen_bonds_accepted": 0, "angle_from_the_leaving_atom": 83}, {"atoms": "Si2–F9", "group": "F", "length_ang": 1.649, "bond_order": 0.56, "charge": -0.62, "hydrogen_bonds_accepted": 0, "angle_from_the_leaving_atom": 177}, {"atoms": "Si2–O13", "group": "OH", "length_ang": 1.744, "bond_order": 0.58, "charge": -0.81, "hydrogen_bonds_accepted": 1, "angle_from_the_leaving_atom": 81}]}, "the products' complex"], "barrier_at_25_C_kJ_per_mol": {"ωB97M-V": 27.9, "PBE0-D3(BJ)": 37.1, "r²SCAN-D4": 23.3, "LC-ωPBE-D3(BJ)": 35.6, "ωB97M-V in C-PCM": 33.4}}, "a_third_path": {"mechanism": "associative: the centre takes a new group, and the bond breaks afterwards", "points": ["the reactants' complex", "saddle 1", "intermediate 1", {"point": "saddle 7", "what": "Between the two ends of its descents, Si2–F10 forms and H22 moves from F10 to O13.", "unstable_mode_per_cm": "70i", "that_mode_mostly_changes": ["Si2–F10"], "free_energy_at_25_C_kJ_per_mol": {"ωB97M-V": 22.9, "PBE0-D3(BJ)": 33.0, "r²SCAN-D4": 14.4, "LC-ωPBE-D3(BJ)": 34.4, "ωB97M-V in C-PCM": 23.7}, "energy_without_thermal_terms_by_ωB97M-V_kJ_per_mol": -57.5, "centre": "Si2", "centre's_charge": 1.96, "centre's_neighbours": [{"atoms": "Si2–O8", "group": "O(Si), which leaves", "length_ang": 1.733, "bond_order": 0.58, "charge": -1.01, "hydrogen_bonds_accepted": 1}, {"atoms": "Si2–F1", "group": "F", "length_ang": 1.684, "bond_order": 0.52, "charge": -0.62, "hydrogen_bonds_accepted": 0, "angle_from_the_leaving_atom": 90}, {"atoms": "Si2–F3", "group": "F", "length_ang": 1.666, "bond_order": 0.56, "charge": -0.62, "hydrogen_bonds_accepted": 0, "angle_from_the_leaving_atom": 160}, {"atoms": "Si2–O4", "group": "O(Si)", "length_ang": 1.681, "bond_order": 0.63, "charge": -1.03, "hydrogen_bonds_accepted": 0, "angle_from_the_leaving_atom": 100}, {"atoms": "Si2–F9", "group": "F", "length_ang": 1.686, "bond_order": 0.52, "charge": -0.6, "hydrogen_bonds_accepted": 1, "angle_from_the_leaving_atom": 88}, {"atoms": "Si2–F10", "group": "FH", "length_ang": 2.431, "bond_order": 0.14, "charge": -0.55, "hydrogen_bonds_accepted": 0, "angle_from_the_leaving_atom": 81}], "other_changing_bonds": [{"atoms": "F10–H22", "length_ang": 1.053, "bond_order": 0.5}, {"atoms": "O13–H22", "length_ang": 1.336, "bond_order": 0.32}]}, {"point": "intermediate 5", "what": "an adduct", "molecules": "Si₃H₄O₃F₄²⁻ + H₃O⁺ + 2 H₂O", "free_energy_at_25_C_kJ_per_mol": {"ωB97M-V": -1.8, "PBE0-D3(BJ)": 7.6, "r²SCAN-D4": -13.1, "LC-ωPBE-D3(BJ)": 7.9, "ωB97M-V in C-PCM": 6.1}, "energy_without_thermal_terms_by_ωB97M-V_kJ_per_mol": -91.8, "centre": "Si2", "centre's_charge": 1.94, "centre's_neighbours": [{"atoms": "Si2–O8", "group": "O(Si), which leaves", "length_ang": 1.825, "bond_order": 0.47, "charge": -0.98, "hydrogen_bonds_accepted": 1}, {"atoms": "Si2–F1", "group": "F", "length_ang": 1.699, "bond_order": 0.51, "charge": -0.65, "hydrogen_bonds_accepted": 0, "angle_from_the_leaving_atom": 177}, {"atoms": "Si2–F3", "group": "F", "length_ang": 1.737, "bond_order": 0.47, "charge": -0.61, "hydrogen_bonds_accepted": 1, "angle_from_the_leaving_atom": 88}, {"atoms": "Si2–O4", "group": "O(Si)", "length_ang": 1.751, "bond_order": 0.56, "charge": -1.04, "hydrogen_bonds_accepted": 0, "angle_from_the_leaving_atom": 92}, {"atoms": "Si2–F9", "group": "F", "length_ang": 1.713, "bond_order": 0.48, "charge": -0.64, "hydrogen_bonds_accepted": 0, "angle_from_the_leaving_atom": 89}, {"atoms": "Si2–F10", "group": "F", "length_ang": 1.719, "bond_order": 0.48, "charge": -0.62, "hydrogen_bonds_accepted": 1, "angle_from_the_leaving_atom": 90}]}, {"point": "saddle 8", "what": "Between the two ends of its descents, H21 moves from O12 to O8.", "unstable_mode_per_cm": "513i", "that_mode_mostly_changes": ["O12–H21", "O8–H21"], "free_energy_at_25_C_kJ_per_mol": {"ωB97M-V": -11.1, "PBE0-D3(BJ)": -1.8, "r²SCAN-D4": -22.7, "LC-ωPBE-D3(BJ)": -1.9, "ωB97M-V in C-PCM": -7.3}, "energy_without_thermal_terms_by_ωB97M-V_kJ_per_mol": -92.2, "note": "By ωB97M-V, with the thermal terms, it lies under a neighbouring minimum, and so is no barrier from that side.", "centre": "Si2", "centre's_charge": 1.95, "centre's_neighbours": [{"atoms": "Si2–O8", "group": "OH(Si), which leaves", "length_ang": 1.887, "bond_order": 0.41, "charge": -0.91, "hydrogen_bonds_accepted": 0}, {"atoms": "Si2–F1", "group": "F", "length_ang": 1.687, "bond_order": 0.53, "charge": -0.64, "hydrogen_bonds_accepted": 0, "angle_from_the_leaving_atom": 177}, {"atoms": "Si2–F3", "group": "F", "length_ang": 1.725, "bond_order": 0.48, "charge": -0.61, "hydrogen_bonds_accepted": 1, "angle_from_the_leaving_atom": 87}, {"atoms": "Si2–O4", "group": "O(Si)", "length_ang": 1.74, "bond_order": 0.57, "charge": -1.04, "hydrogen_bonds_accepted": 0, "angle_from_the_leaving_atom": 91}, {"atoms": "Si2–F9", "group": "F", "length_ang": 1.706, "bond_order": 0.49, "charge": -0.63, "hydrogen_bonds_accepted": 0, "angle_from_the_leaving_atom": 87}, {"atoms": "Si2–F10", "group": "F", "length_ang": 1.707, "bond_order": 0.49, "charge": -0.61, "hydrogen_bonds_accepted": 1, "angle_from_the_leaving_atom": 89}], "other_changing_bonds": [{"atoms": "O8–H21", "length_ang": 1.193, "bond_order": 0.42}, {"atoms": "O12–H21", "length_ang": 1.224, "bond_order": 0.4}]}, {"point": "intermediate 6", "what": "an adduct", "molecules": "Si₃H₅O₃F₄⁻ + 3 H₂O", "free_energy_at_25_C_kJ_per_mol": {"ωB97M-V": -13.5, "PBE0-D3(BJ)": -1.5, "r²SCAN-D4": -18.8, "LC-ωPBE-D3(BJ)": -4.1, "ωB97M-V in C-PCM": -15.3}, "energy_without_thermal_terms_by_ωB97M-V_kJ_per_mol": -98.2, "centre": "Si2", "centre's_charge": 1.97, "centre's_neighbours": [{"atoms": "Si2–O8", "group": "OH(Si), which leaves", "length_ang": 1.977, "bond_order": 0.34, "charge": -0.85, "hydrogen_bonds_accepted": 0}, {"atoms": "Si2–F1", "group": "F", "length_ang": 1.703, "bond_order": 0.49, "charge": -0.63, "hydrogen_bonds_accepted": 0, "angle_from_the_leaving_atom": 84}, {"atoms": "Si2–F3", "group": "F", "length_ang": 1.69, "bond_order": 0.53, "charge": -0.64, "hydrogen_bonds_accepted": 0, "angle_from_the_leaving_atom": 86}, {"atoms": "Si2–O4", "group": "O(Si)", "length_ang": 1.759, "bond_order": 0.54, "charge": -1.01, "hydrogen_bonds_accepted": 1, "angle_from_the_leaving_atom": 88}, {"atoms": "Si2–F9", "group": "F", "length_ang": 1.674, "bond_order": 0.54, "charge": -0.64, "hydrogen_bonds_accepted": 0, "angle_from_the_leaving_atom": 178}, {"atoms": "Si2–F10", "group": "F", "length_ang": 1.677, "bond_order": 0.52, "charge": -0.64, "hydrogen_bonds_accepted": 0, "angle_from_the_leaving_atom": 87}]}, {"point": "saddle 9", "what": "Between the two ends of its descents, Si2–O8 breaks.", "unstable_mode_per_cm": "50i", "that_mode_mostly_changes": ["Si2–O8"], "free_energy_at_25_C_kJ_per_mol": {"ωB97M-V": -10.3, "PBE0-D3(BJ)": 1.3, "r²SCAN-D4": -15.9, "LC-ωPBE-D3(BJ)": 2.2, "ωB97M-V in C-PCM": -10.3}, "energy_without_thermal_terms_by_ωB97M-V_kJ_per_mol": -92.9, "centre": "Si2", "centre's_charge": 2.01, "centre's_neighbours": [{"atoms": "Si2–O8", "group": "OH(Si), which leaves", "length_ang": 2.601, "bond_order": 0.11, "charge": -0.9, "hydrogen_bonds_accepted": 0}, {"atoms": "Si2–F1", "group": "F", "length_ang": 1.665, "bond_order": 0.56, "charge": -0.62, "hydrogen_bonds_accepted": 0, "angle_from_the_leaving_atom": 79}, {"atoms": "Si2–F3", "group": "F", "length_ang": 1.678, "bond_order": 0.53, "charge": -0.61, "hydrogen_bonds_accepted": 1, "angle_from_the_leaving_atom": 83}, {"atoms": "Si2–O4", "group": "O(Si)", "length_ang": 1.709, "bond_order": 0.6, "charge": -1.01, "hydrogen_bonds_accepted": 1, "angle_from_the_leaving_atom": 82}, {"atoms": "Si2–F9", "group": "F", "length_ang": 1.636, "bond_order": 0.58, "charge": -0.61, "hydrogen_bonds_accepted": 0, "angle_from_the_leaving_atom": 177}, {"atoms": "Si2–F10", "group": "F", "length_ang": 1.679, "bond_order": 0.53, "charge": -0.61, "hydrogen_bonds_accepted": 0, "angle_from_the_leaving_atom": 79}]}, "the products' complex"], "barrier_at_25_C_kJ_per_mol": {"ωB97M-V": 27.9, "PBE0-D3(BJ)": 37.1, "r²SCAN-D4": 23.3, "LC-ωPBE-D3(BJ)": 35.6, "ωB97M-V in C-PCM": 33.4}}, "net_reaction": {"about": "That bond's reaction with the neutral reagent, between separate molecules in the continuum with no explicit water, each at 1 mol/L but for water, which is pure. Against eight measured equilibria, ωB97M-V's net reactions are 28 kJ/mol (109%) too favourable for the four in which HF replaces a borate's OH, and 6 (47%) off on average for the rest. Against the NBS tables (Wagman et al., J. Phys. Chem. Ref. Data 11, Suppl. 2, 1982), ωB97M-V in SMD hydrates a lone HF 14 kJ/mol (43%) too weakly, and a water 4 kJ/mol (16%) too strongly, which by itself makes the side with HF too high.", "smiles": "F + F[Si]1(F)O[SiH2]O[SiH2]O1 >> O[SiH2]O[SiH2]O[Si](F)(F)F", "free_energy_at_25_C_kJ_per_mol": {"ωB97M-V": -10.3, "PBE0-D3(BJ)": -9.9, "r²SCAN-D4": -16.9, "LC-ωPBE-D3(BJ)": -7.0, "CCSD(T)": -9.5, "ωB97M-V in C-PCM": -7.5}, "energy_without_thermal_terms_by_ωB97M-V_kJ_per_mol": -42.1}, "other_saddles_or_held_points": {"about": "These are the structures' own B3LYP-D4 energies, with no thermal terms, above the reactants' complex. None is on the paths above.", "list": [{"between": ["intermediate 6", "intermediate 1"], "is_a_saddle": true, "energy_kJ_per_mol": -3.0, "changing_bonds_ang": ["Si–F 2.34", "F–H 1.05", "O–H 1.34"]}, {"between": ["an adduct", "an adduct"], "is_a_saddle": true, "energy_kJ_per_mol": 10.1, "changing_bonds_ang": ["F–H 1.09", "F–H 1.21", "O–H 1.26", "O–H 1.16"]}, {"between": ["the reactants' complex", "an adduct"], "is_a_saddle": true, "energy_kJ_per_mol": 11.0, "changing_bonds_ang": ["Si–O 2.33"]}, {"between": ["intermediate 2", "an adduct"], "is_a_saddle": true, "energy_kJ_per_mol": 21.6, "changing_bonds_ang": ["Si–F 2.25", "F–H 1.09", "F–H 1.05", "O–H 1.28", "O–H 1.33"]}, {"between": ["intermediate 2", "an adduct"], "is_a_saddle": true, "energy_kJ_per_mol": 28.6, "changing_bonds_ang": ["Si–F 2.82", "F–H 1.22", "F–H 1.07"]}]}, "starts_in_the_search": 8688, "series": ["SiF₂ in a ring of O and SiH₂, in which what changes is the ring's size", "SiF₂–O in the ring SiF₂O(SiH₂O)₂ with each etchant"], "structures_ang": {"the separate cluster": ["F -2.806 -0.756 0.411", "Si -1.591 0.265 0.480", "F -2.207 1.591 1.102", "O -0.420 -0.311 1.424", "Si 1.194 -0.640 1.142", "O 1.447 -0.240 -0.437", "Si 0.514 0.356 -1.658", "O -1.006 0.550 -0.993", "H 2.010 0.212 2.021", "H 1.424 -2.079 1.348", "H 0.427 -0.621 -2.755", "H 1.014 1.671 -2.086"], "the reactants' complex": ["F 1.825 1.659 -3.321", "Si 0.987 1.264 -2.021", "F 1.022 2.599 -1.160", "O -0.501 0.850 -2.481", "Si -1.392 -0.527 -2.175", "O -0.365 -1.595 -1.452", "Si 1.164 -1.475 -0.847", "O 1.726 0.033 -1.288", "F -0.566 0.740 0.397", "F -2.033 2.576 0.277", "O 0.445 -0.905 3.668", "O 1.440 1.210 2.066", "O -1.713 -1.163 1.848", "H -2.548 -0.217 -1.324", "H -1.806 -1.080 -3.477", "H 1.179 -1.609 0.615", "H 2.018 -2.480 -1.503", "H -1.398 1.790 0.320", "H -0.330 -1.100 3.097", "H 0.896 -0.178 3.186", "H 0.720 1.068 1.402", "H 2.257 0.990 1.595", "H -1.707 -1.976 1.322", "H -1.319 -0.475 1.257"], "saddle 1": ["F -1.241 -0.745 2.308", "Si -0.828 0.748 1.910", "F -1.511 1.479 3.189", "O 0.727 1.201 2.058", "Si 1.703 1.799 0.853", "O 0.711 2.327 -0.356", "Si -0.887 2.100 -0.699", "O -1.590 1.464 0.666", "F 0.064 -0.458 0.205", "F -0.983 -1.984 -3.235", "O 1.418 -0.777 -2.164", "O -1.809 -1.790 -0.966", "O 1.666 -2.294 1.327", "H 2.426 2.958 1.409", "H 2.635 0.772 0.363", "H -1.507 3.415 -0.943", "H -1.063 1.204 -1.852", "H -1.350 -1.928 -2.287", "H 0.984 -0.621 -1.299", "H 0.714 -1.184 -2.699", "H -1.889 -2.657 -0.537", "H -1.099 -1.299 -0.461", "H 1.637 -2.116 2.278", "H 1.074 -1.613 0.931"], "intermediate 1": ["F 2.052 0.343 -0.588", "Si 0.861 -0.829 -0.260", "F 0.677 -0.994 -1.874", "O 1.903 -1.722 0.678", "Si 1.621 -2.185 2.232", "O 0.452 -1.180 2.833", "Si -0.547 -0.029 2.201", "O -0.043 0.255 0.650", "F -0.378 -2.029 -0.088", "F -2.461 1.100 -2.401", "O 1.488 2.514 -2.183", "O -0.938 2.314 -0.996", "O -2.888 -1.381 -1.157", "H 2.858 -2.008 3.016", "H 1.139 -3.579 2.297", "H -1.937 -0.523 2.221", "H -0.407 1.221 2.970", "H -1.798 1.632 -1.813", "H 2.015 3.287 -1.929", "H 1.842 1.774 -1.647", "H -0.092 2.501 -1.483", "H -0.670 1.671 -0.301", "H -2.022 -1.631 -0.782", "H -2.727 -0.523 -1.597"], "saddle 2": ["F 1.658 0.431 0.183", "Si 0.290 1.395 0.410", "F 1.211 2.661 -0.117", "O 0.296 1.449 2.073", "Si -0.936 1.115 3.104", "O -2.048 0.210 2.280", "Si -2.128 -0.307 0.713", "O -0.679 0.037 0.006", "F -1.067 2.382 0.160", "F 0.836 -1.151 -3.531", "O 0.347 -2.065 -1.382", "O 2.562 -2.169 0.200", "O 0.107 1.412 -2.700", "H -1.587 2.358 3.567", "H -0.417 0.333 4.243", "H -3.256 0.367 0.039", "H -2.304 -1.772 0.692", "H 1.186 -2.273 -0.898", "H 2.393 -1.213 0.315", "H -0.028 -1.297 -0.878", "H 3.424 -2.221 -0.240", "H 0.642 -1.580 -2.596", "H 0.355 0.530 -3.042", "H -0.855 1.368 -2.601"], "intermediate 2": ["F 2.186 0.794 -0.816", "Si 1.222 0.792 0.571", "F 2.609 0.951 1.532", "O 0.916 2.491 0.498", "Si -0.460 3.307 0.758", "O -1.742 2.354 0.305", "Si -1.724 0.774 -0.180", "O -0.172 0.315 -0.403", "F 0.277 0.600 1.990", "F -0.760 -3.267 -1.774", "O -0.417 -2.796 0.901", "O 0.251 -1.216 -2.502", "O 1.589 -1.120 0.686", "H -0.646 3.669 2.184", "H -0.477 4.535 -0.069", "H -2.416 -0.043 0.842", "H -2.435 0.660 -1.473", "H 0.160 -0.591 -1.721", "H -0.642 -3.026 -0.027", "H -1.219 -2.387 1.263", "H -0.308 -2.397 -2.111", "H 1.203 -1.330 -2.646", "H 0.792 -1.731 0.794", "H 2.213 -1.337 1.397"], "saddle 3": ["F 0.532 1.732 0.574", "Si 1.085 0.156 0.884", "F 1.917 0.649 2.259", "O 2.456 0.342 -0.148", "Si 2.655 1.203 -1.505", "O 1.243 1.136 -2.381", "Si -0.206 0.479 -1.975", "O 0.019 -0.393 -0.580", "F 1.402 -1.461 1.184", "F -1.524 -2.265 2.118", "O -1.145 -2.492 -0.289", "O -2.529 1.498 1.228", "O -0.450 -0.045 1.924", "H 2.953 2.630 -1.245", "H 3.735 0.605 -2.321", "H -1.204 1.551 -1.786", "H -0.647 -0.469 -3.018", "H -0.519 -1.429 -0.465", "H -1.339 -2.497 0.734", "H -0.555 -3.241 -0.470", "H -3.356 0.994 1.284", "H -2.463 1.756 0.294", "H -0.855 -0.988 2.042", "H -1.205 0.551 1.659"], "intermediate 3": ["F -0.466 2.314 0.581", "Si 0.435 0.910 0.907", "F 1.000 1.474 2.381", "O 1.792 1.509 0.026", "Si 1.917 2.529 -1.224", "O 0.682 2.210 -2.293", "Si -0.597 1.196 -2.161", "O -0.324 0.252 -0.806", "F 1.119 -0.607 1.067", "F -1.187 -1.683 3.008", "O -0.518 -2.259 -1.133", "O -0.826 -3.585 1.194", "O -1.047 0.226 1.661", "H 1.806 3.951 -0.827", "H 3.199 2.300 -1.925", "H -1.842 1.969 -2.009", "H -0.659 0.282 -3.317", "H -0.603 -2.758 -0.273", "H 0.287 -2.603 -1.552", "H -0.377 -0.777 -0.903", "H -0.024 -4.076 1.431", "H -0.940 -2.912 1.913", "H -1.727 0.875 1.888", "H -1.099 -0.737 2.365"], "saddle 4": ["F -0.307 2.456 0.626", "Si 0.529 1.082 1.151", "F 1.248 1.760 2.471", "O 1.768 1.375 0.020", "Si 1.895 2.283 -1.319", "O 0.607 1.983 -2.316", "Si -0.767 1.101 -2.111", "O -0.607 0.156 -0.767", "F 1.067 -0.479 1.363", "F -1.661 -1.582 2.592", "O 0.111 -2.344 -1.117", "O -0.550 -3.610 1.194", "O -0.948 0.582 1.943", "H 1.917 3.734 -1.025", "H 3.130 1.894 -2.035", "H -1.908 2.015 -1.916", "H -0.959 0.242 -3.300", "H -0.397 -2.766 -1.827", "H -0.119 -2.850 -0.294", "H -0.332 -0.805 -0.895", "H 0.235 -3.909 1.678", "H -0.933 -2.892 1.748", "H -1.328 -0.622 2.291", "H -1.691 1.193 1.845"], "the products' complex": ["F 0.555 2.028 -3.461", "Si 0.054 1.226 -2.130", "F 0.619 -0.224 -2.822", "O 1.064 1.029 -0.841", "Si 1.456 1.833 0.533", "O 0.237 1.753 1.624", "Si -1.082 0.951 2.181", "O -0.997 -0.655 1.847", "F -1.461 0.586 -2.128", "F -0.592 2.663 -1.513", "O 1.443 -1.893 1.283", "O -1.959 -1.640 -0.399", "O 0.494 -2.534 -1.246", "H 2.647 1.164 1.092", "H 1.729 3.258 0.259", "H -1.094 1.106 3.649", "H -2.288 1.531 1.549", "H -2.080 -0.881 -0.997", "H 0.611 -1.482 1.609", "H 0.933 -2.327 -0.388", "H -1.411 -1.007 0.999", "H -1.129 -2.064 -0.736", "H 1.582 -2.665 1.852", "H 0.667 -1.760 -1.816"], "saddle 5": ["F -2.701 -0.242 -1.322", "Si -1.229 0.075 -0.573", "F -0.785 1.211 -1.749", "O -1.914 1.274 0.466", "Si -1.525 2.822 0.742", "O 0.130 2.956 0.692", "Si 1.257 1.830 0.300", "O 0.480 0.362 0.206", "F -0.501 -1.189 -1.452", "F -0.260 -3.055 1.254", "O 1.775 -1.614 0.750", "O 2.081 -1.985 -1.906", "O -1.570 -1.157 0.724", "H -2.082 3.744 -0.274", "H -1.985 3.218 2.091", "H 2.264 1.720 1.375", "H 1.895 2.191 -0.980", "H 1.068 -2.284 1.005", "H 1.103 -0.584 0.494", "H 1.137 -1.720 -1.922", "H 2.101 -2.881 -2.275", "H 2.076 -1.887 -0.155", "H -1.855 -0.747 1.555", "H -0.961 -2.059 0.954"], "intermediate 4": ["F -2.767 -0.241 -1.305", "Si -1.309 0.040 -0.533", "F -0.801 1.175 -1.689", "O -1.923 1.285 0.493", "Si -1.513 2.840 0.686", "O 0.145 2.954 0.646", "Si 1.294 1.842 0.303", "O 0.513 0.363 0.269", "F -0.539 -1.194 -1.417", "F -0.400 -3.146 1.202", "O 1.881 -1.725 0.811", "O 2.065 -1.864 -1.927", "O -1.581 -1.147 0.739", "H -2.049 3.716 -0.380", "H -1.974 3.310 2.010", "H 2.299 1.781 1.382", "H 1.922 2.144 -0.996", "H 1.180 -2.379 1.027", "H 1.049 -0.481 0.529", "H 1.114 -1.629 -1.888", "H 2.096 -2.721 -2.378", "H 2.127 -1.928 -0.123", "H -1.890 -0.743 1.563", "H -0.938 -2.253 0.978"], "saddle 6": ["F -1.840 0.376 0.317", "Si -0.547 0.929 1.246", "F 0.959 1.422 1.826", "O -0.305 -0.646 1.831", "Si 0.975 -1.534 2.285", "O 2.140 -1.460 1.112", "Si 2.289 -0.576 -0.265", "O 0.843 0.162 -0.546", "F -1.448 1.520 2.494", "F -1.458 2.450 -1.991", "O -0.522 -0.035 -2.779", "O -2.181 -1.758 -1.348", "O -0.582 2.350 0.237", "H 0.546 -2.942 2.422", "H 1.574 -1.057 3.553", "H 2.617 -1.473 -1.395", "H 3.347 0.434 -0.063", "H -0.973 0.828 -2.673", "H -2.067 -1.113 -0.620", "H 0.368 0.061 -1.429", "H -1.689 -2.543 -1.063", "H -1.165 -0.702 -2.444", "H -1.085 2.400 -1.024", "H 0.207 2.906 0.316"], "saddle 7": ["F 1.865 1.277 -1.060", "Si 0.473 1.126 -0.125", "F 1.158 2.163 0.984", "O -0.508 2.212 -0.952", "Si -0.859 2.325 -2.542", "O -0.542 0.862 -3.247", "Si 0.028 -0.544 -2.585", "O 0.089 -0.342 -0.961", "F -0.602 0.653 1.084", "F 1.960 -0.385 1.065", "O -1.056 -2.366 0.517", "O -0.555 -0.003 3.749", "O 0.796 -1.969 2.421", "H -0.018 3.348 -3.202", "H -2.291 2.647 -2.711", "H -0.920 -1.639 -2.880", "H 1.351 -0.837 -3.174", "H 0.007 0.574 4.288", "H -0.968 -3.160 -0.031", "H -0.692 -1.630 -0.034", "H -0.591 0.426 2.870", "H 1.469 -1.093 1.670", "H 0.083 -2.264 1.789", "H 0.326 -1.380 3.064"], "intermediate 5": ["F 0.633 2.790 -1.222", "Si 0.115 1.428 -0.347", "F 1.704 1.323 0.348", "O -1.480 1.517 -1.064", "Si -2.935 1.574 -0.365", "O -2.918 0.603 0.984", "Si -1.616 -0.151 1.661", "O -0.344 -0.041 0.633", "F -0.367 2.414 0.969", "F 0.648 0.402 -1.619", "O 3.300 -0.788 0.627", "O 1.090 -2.079 0.380", "O 0.671 -2.219 -2.170", "H -3.323 2.938 0.070", "H -3.962 1.050 -1.296", "H -1.342 0.466 2.978", "H -1.931 -1.587 1.843", "H 1.427 -2.438 -2.736", "H 2.816 0.070 0.560", "H 3.689 -0.801 1.515", "H 0.468 -1.235 0.504", "H 0.999 -2.301 -0.607", "H 2.030 -1.698 0.509", "H 0.628 -1.236 -2.156"], "saddle 8": ["F 0.714 2.864 -1.120", "Si 0.223 1.472 -0.303", "F 1.765 1.383 0.464", "O -1.346 1.484 -1.055", "Si -2.828 1.491 -0.409", "O -2.822 0.515 0.938", "Si -1.546 -0.214 1.673", "O -0.234 -0.080 0.667", "F -0.356 2.368 1.028", "F 0.831 0.467 -1.542", "O 3.393 -0.761 0.604", "O 1.100 -2.068 0.331", "O 0.707 -2.114 -2.317", "H -3.275 2.839 0.017", "H -3.799 0.932 -1.376", "H -1.301 0.419 2.983", "H -1.820 -1.657 1.837", "H 0.633 -1.141 -2.212", "H 2.891 0.086 0.594", "H 3.796 -0.810 1.484", "H 0.422 -1.061 0.497", "H 0.991 -2.275 -0.637", "H 2.037 -1.730 0.441", "H -0.176 -2.410 -2.588"], "intermediate 6": ["F 0.647 0.138 2.822", "Si -0.723 -0.035 1.825", "F -1.141 -1.439 2.669", "O -0.175 1.324 0.852", "Si 1.331 1.919 0.690", "O 2.373 0.645 0.454", "Si 2.115 -0.966 0.613", "O 0.459 -1.195 0.745", "F -1.695 0.923 2.794", "F -1.923 -0.356 0.699", "O -1.657 1.731 -1.421", "O -0.575 -2.437 -1.209", "O -1.150 -0.469 -2.940", "H 1.373 2.773 -0.516", "H 1.792 2.682 1.870", "H 2.544 -1.671 -0.610", "H 2.797 -1.482 1.810", "H -0.819 -1.731 -1.873", "H -1.297 2.554 -1.784", "H -1.309 0.361 -2.418", "H -0.011 -1.705 -0.026", "H -1.167 1.584 -0.573", "H -1.408 -2.874 -0.973", "H -0.383 -0.275 -3.499"], "saddle 9": ["F 3.164 0.103 -1.084", "Si 1.693 -0.673 -1.165", "F 1.063 0.731 -1.833", "O 0.098 -1.156 -0.788", "Si -0.537 -2.057 0.423", "O -0.144 -1.381 1.874", "Si 0.912 -0.216 2.365", "O 1.437 0.644 1.063", "F 1.939 -1.516 -2.545", "F 2.287 -1.792 -0.063", "O -2.495 1.593 0.333", "O -2.032 0.159 -1.969", "O 0.027 2.629 0.043", "H -2.006 -2.015 0.277", "H -0.054 -3.453 0.398", "H 0.204 0.666 3.317", "H 2.086 -0.859 2.986", "H -0.903 2.322 0.193", "H -2.420 1.046 -0.488", "H -2.510 0.952 1.061", "H -1.761 0.790 -2.653", "H -1.194 -0.262 -1.664", "H 0.905 1.442 0.768", "H 0.242 2.303 -0.849"]}, "run_times": ["search by a learned potential (OrbMol-v2) plus a model of solvation (24 atoms): 629 s on 32 vCPUs (AMD EPYC).", "convergence of saddles, with the descents to their ends, by B3LYP-D4 in C-PCM water, in PySCF, 15 runs (24 atoms): 216 to 882 s each on 8 vCPUs (AMD EPYC, Intel Xeon).", "relaxation of the lowest candidates by B3LYP-D4 in C-PCM water, in PySCF, 10 runs (14 to 24 atoms): 50 to 648 s each on 8 vCPUs (AMD EPYC, Intel Xeon).", "vibrations by B3LYP-D4 in C-PCM water, in PySCF, 19 runs (12 to 24 atoms): 109 to 1,106 s each on 16 vCPUs (AMD EPYC, Intel Xeon).", "def2-TZVPD single points in PySCF, in four functionals in SMD water, and in ωB97M-V also in C-PCM and a vacuum, 26 runs (2 to 24 atoms): 11 to 1,857 s each on 4 vCPUs (AMD EPYC, Intel Xeon).", "search by a learned potential (OrbMol-v2) plus a model of solvation, 3 runs (12 to 14 atoms): 17 to 333 s each on 16 vCPUs (AMD EPYC).", "relaxation of the lowest candidates by B3LYP-D4 in C-PCM water, in PySCF, 3 runs (2 to 12 atoms): 12 to 105 s each on 4 vCPUs (AMD EPYC).", "vibrations by B3LYP-D4 in C-PCM water, in PySCF, 2 runs (2 to 12 atoms): 7 to 189 s each on 4 vCPUs (AMD EPYC).", "search by a learned potential (OrbMol-v2) plus a model of solvation (2 atoms): 11 s on 4 vCPUs (AMD EPYC)."]}